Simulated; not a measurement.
{"material": "amorphous SiO₂/largely crystalline HfO₂ with an oxide layer of 50% Na and 50% Ti", "family": "dipole layers between amorphous silica and largely crystalline hafnia", "design": {"dopant": "Ti", "codopant": "Na", "share": 50}, "added_cations_1e14_per_cm2": {"Na": 3.63, "Ti": 3.63}, "method": "Learned potentials made this structure. NEP89 quenched the two films, and PET-MAD relaxed them, and then, with every mass set to 25 u, melted the middle of the stack at 5000 K, held it at 3200 K for 4.5 ps, cooled it to 1400 K in 9 ps and then to 100 K, and relaxed it. r²SCAN at 500 eV (PAW, Γ point, dipole correction) then relaxed it for up to 12 steps, towards 0.12 eV/Å. Atoms tagged 0 stayed where the potentials put them, and those tagged 2 moved as one body. The undoped stacks' and crystalline oxides' values were calculated beforehand in the DFT code, with the same PAW files. A threshold shift is the vacuum step of a blank, which is the same stack with a layer of HfO₂, less this stack's.", "check_against_measurements": "This method missed its check: for six elements, differences between mean shifts were 0.32 V off, where 0.25 was allowed and predicting no change gives 0.44. That supports a large change's direction, and not its size. The other quantities are unchecked. No measured shift was compared for Na. Measured with Ti alone, in other stacks: about +0.25 V for 1 nm of its oxide (Maeng et al., Applied Physics Letters 96, 082905, 2010).", "limits": "There is no silicon channel, gate metal or fixed charge, and the layer was put at the interface by hand. The potentials have no explicit long-range electrostatics. PET-MAD's energies favour large dipoles more than r²SCAN's do, so it probably exaggerates differences between layers. The slab's free faces can set its gap. The melt's height is fixed by an assumed volume for each oxide, which the added thickness mostly repeats.", "note": "This is one small glass. Its step scatters from glass to glass by 0.6 to 1.2 V, depending on the layer, so only the mean of many is a prediction. A state's shares are as the DFT code divides it among the atoms, and another division would give other shares.", "zero_of_the_shifts": "The blank only adds HfO₂ to HfO₂, which should shift nothing, yet its vacuum step lies 0.26 ± 0.05 V from that of the stack with no layer, for an unknown cause. So the zero of these shifts is unsure by about that much, and those from the blank were mostly more negative than the measured ones.", "threshold_shift_of_all_cells_V": {"mean": -0.97, "standard_error": 0.075, "cells": 127, "mean_from_the_stack_with_no_layer": -0.704}, "r2SCAN": {"vacuum_step_hafnia_less_silica_eV": -1.205, "slab_gap_eV": 3.425, "highest_filled_state_shares": {"Si": 0.03, "O": 0.94, "Hf": 0.03, "Na": 0.0, "Ti": 0.0}, "lowest_empty_state_shares": {"Si": 0.01, "O": 0.21, "Hf": 0.04, "Na": 0.0, "Ti": 0.74}, "threshold_shift_V": -0.489, "largest_force_left_eV_per_angstrom": 0.1, "dopants": {"Na": {"effective_coordination_number": 4.26, "oxygen_bond_angstrom": 2.374, "share_of_its_oxygens_on_Si": 0.5, "share_of_its_oxygens_on_Hf": 0.44}, "Ti": {"effective_coordination_number": 4.24, "oxygen_bond_angstrom": 1.873, "share_of_its_oxygens_on_Si": 0.5, "share_of_its_oxygens_on_Hf": 0.44}}, "Si_O_Si_bridges": 40, "oxygens_on_one_Si": 16, "O_O_bonds": 0}, "structure_from_the_learned_potentials": {"cell_angstrom": [10.5, 10.5, 29.0], "elements": "Si O O O O O Si O O O O O Si Si O Si O O O Si O O O Si O Si Si Si O O Si Si O Si Si Si O O O Si Si O Si O O Si O O O O O Si O Si O O O O Si O Si O Si O O O O O O O O O O O O O O O Hf Hf O O O O O Hf Hf Hf Hf O O O O O O O Hf O Hf Hf O Hf O Hf Hf O O O O O Hf O O O O O O Hf O O O Hf O O Hf Hf O Hf O O Hf O Hf Hf O Hf O O O O O O Hf Hf Na O Na O Ti O O Na Na O O Ti O Ti O O Ti O", "tags": "110111110011111110000100100001110110001000001000001010101010001011100111111222121221212111212211212222212221112112122112121111122212212211122211111111111111111111", "positions_angstrom": [[4.39, 9.015, 13.407], [8.857, 6.621, 14.048], [5.498, 1.942, 8.014], [2.993, 9.851, 13.621], [4.934, 3.671, 12.066], [3.495, 7.756, 10.106], [2.395, 6.692, 9.655], [10.151, 6.12, 11.845], [8.62, 5.064, 6.915], [3.021, 6.167, 8.221], [1.326, 4.764, 13.328], [7.295, 4.78, 11.836], [4.987, 7.962, 10.627], [6.141, 4.333, 12.93], [4.859, 8.934, 11.866], [4.836, 6.516, 14.878], [5.633, 6.468, 10.787], [2.45, 4.68, 6.012], [6.457, 4.384, 8.244], [3.416, 8.642, 6.476], [3.221, 0.674, 7.654], [8.071, 5.819, 9.563], [1.993, 8.897, 7.272], [6.089, 3.212, 7.192], [4.049, 7.51, 13.901], [8.752, 9.887, 7.537], [2.376, 6.126, 6.706], [6.188, 8.374, 8.027], [5.011, 3.895, 6.189], [4.004, 1.776, 10.212], [1.246, 5.984, 12.243], [4.433, 2.107, 11.881], [9.232, 0.253, 6.237], [7.208, 6.131, 10.931], [9.216, 7.266, 12.614], [0.744, 7.982, 7.798], [3.233, 3.182, 8.007], [9.786, 8.64, 7.709], [1.012, 7.477, 9.309], [7.53, 5.58, 8.031], [8.826, 3.444, 6.816], [0.48, 1.343, 7.855], [0.002, 1.269, 6.295], [3.533, 9.895, 5.445], [9.82, 8.74, 12.727], [3.462, 3.5, 6.408], [7.404, 2.807, 6.345], [4.726, 8.61, 7.409], [8.807, 0.345, 8.856], [3.287, 2.171, 5.501], [9.228, 6.664, 17.879], [3.953, 1.818, 8.556], [2.038, 5.611, 10.83], [2.821, 0.724, 6.048], [9.811, 3.692, 14.771], [9.991, 2.781, 5.888], [5.528, 1.232, 12.651], [9.069, 2.975, 8.358], [6.201, 8.817, 16.72], [6.768, 6.92, 7.609], [9.789, 1.638, 8.915], [0.836, 6.633, 6.868], [0.887, 4.175, 14.795], [7.237, 9.408, 7.363], [1.37, 9.82, 11.188], [10.153, 1.954, 10.419], [5.658, 9.569, 14.181], [3.229, 7.18, 5.795], [1.272, 0.677, 5.534], [7.886, 7.372, 11.681], [6.906, 3.28, 13.926], [6.033, 8.663, 9.594], [0.948, 5.325, 19.031], [9.119, 3.552, 17.914], [9.13, 1.768, 19.861], [10.124, 5.335, 23.505], [2.067, 5.341, 23.545], [7.635, 3.593, 21.737], [2.52, 1.81, 17.177], [0.919, 0.086, 23.125], [5.756, 5.593, 13.879], [10.162, 3.585, 21.548], [2.068, 8.835, 23.545], [8.953, 5.3, 19.964], [4.869, 5.347, 23.486], [10.12, 10.296, 19.358], [3.5, 8.84, 22.01], [10.483, 3.573, 19.391], [9.075, 7.19, 15.931], [3.116, 6.887, 17.819], [4.87, 1.846, 23.488], [8.984, 8.816, 19.917], [10.161, 7.087, 21.549], [4.91, 7.092, 21.528], [0.844, 8.768, 18.938], [6.611, 3.391, 18.678], [8.752, 5.343, 22.033], [5.514, 7.483, 15.994], [8.752, 1.843, 22.032], [0.92, 7.088, 23.127], [7.637, 7.095, 21.737], [6.16, 0.095, 23.12], [4.869, 8.844, 23.484], [9.986, 10.478, 15.453], [0.921, 3.587, 23.127], [2.381, 0.087, 21.727], [4.909, 3.59, 21.532], [3.477, 0.275, 17.855], [10.449, 8.587, 15.701], [3.7, 5.331, 19.954], [6.162, 3.594, 23.12], [3.827, 5.498, 15.637], [6.594, 0.673, 19.139], [7.309, 5.345, 23.549], [3.991, 1.918, 19.857], [2.384, 3.59, 21.73], [10.124, 8.843, 23.504], [10.41, 7.04, 19.439], [5.607, 8.654, 18.26], [2.071, 1.836, 23.544], [3.425, 3.735, 17.724], [6.162, 7.095, 23.117], [7.763, 8.49, 16.425], [7.762, 5.266, 16.221], [6.324, 0.87, 14.637], [7.777, 5.135, 18.317], [9.332, 0.36, 17.539], [3.501, 1.84, 22.013], [7.312, 1.846, 23.555], [7.634, 0.096, 21.738], [4.756, 3.712, 19.384], [7.309, 8.846, 23.55], [3.5, 5.342, 22.012], [4.776, 0.003, 19.313], [2.381, 7.09, 21.725], [8.752, 8.846, 22.031], [3.725, 8.856, 19.969], [1.155, 2.144, 18.662], [1.33, 0.575, 16.166], [4.908, 0.093, 21.531], [10.129, 1.837, 23.501], [10.16, 0.083, 21.546], [4.524, 7.126, 19.282], [7.848, 1.745, 18.159], [2.176, 8.977, 17.065], [3.884, 1.398, 15.299], [9.221, 0.4, 12.02], [6.092, 10.415, 16.465], [1.207, 9.241, 12.726], [1.073, 5.292, 16.001], [8.269, 0.469, 14.445], [1.711, 1.43, 10.82], [9.451, 4.096, 10.74], [1.806, 2.908, 15.197], [6.02, 5.853, 18.88], [2.469, 1.207, 14.251], [0.619, 0.386, 13.758], [8.083, 3.704, 15.333], [7.394, 2.283, 16.205], [1.7, 7.404, 12.778], [2.67, 5.348, 17.021], [2.972, 1.962, 12.609]]}, "structure_after_r2SCAN": {"cell_angstrom": [10.5, 10.5, 29.0], "elements": "Si O O O O O Si O O O O O Si Si O Si O O O Si O O O Si O Si Si Si O O Si Si O Si Si Si O O O Si Si O Si O O Si O O O O O Si O Si O O O O Si O Si O Si O O O O O O O O O O O O O O O Hf Hf O O O O O Hf Hf Hf Hf O O O O O O O Hf O Hf Hf O Hf O Hf Hf O O O O O Hf O O O O O O Hf O O O Hf O O Hf Hf O Hf O O Hf O Hf Hf O Hf O O O O O O Hf Hf Na O Na O Ti O O Na Na O O Ti O Ti O O Ti O", "tags": "110111110011111110000100100001110110001000001000001010101010001011100111111222121221212111212211212222212221112112122112121111122212212211122211111111111111111111", "positions_angstrom": [[4.524, 8.889, 13.438], [9.13, 6.508, 13.884], [5.498, 1.942, 8.014], [3.144, 9.741, 13.647], [5.093, 3.553, 11.987], [3.566, 7.756, 10.083], [2.444, 6.714, 9.635], [10.313, 6.082, 11.681], [8.62, 5.064, 6.915], [3.021, 6.167, 8.221], [1.495, 4.676, 13.185], [7.423, 4.721, 11.745], [5.054, 7.913, 10.618], [6.3, 4.214, 12.836], [4.972, 8.825, 11.898], [5.008, 6.343, 14.826], [5.717, 6.425, 10.76], [2.45, 4.68, 6.012], [6.457, 4.384, 8.244], [3.416, 8.642, 6.476], [3.221, 0.674, 7.654], [8.139, 5.819, 9.522], [1.993, 8.897, 7.272], [6.089, 3.212, 7.192], [4.171, 7.394, 13.947], [8.752, 9.887, 7.537], [2.376, 6.126, 6.706], [6.188, 8.374, 8.027], [5.011, 3.895, 6.189], [4.055, 1.72, 10.196], [1.39, 5.923, 12.15], [4.569, 1.997, 11.828], [9.232, 0.253, 6.237], [7.292, 6.101, 10.898], [9.396, 7.222, 12.464], [0.744, 7.982, 7.798], [3.233, 3.182, 8.007], [9.786, 8.64, 7.709], [1.048, 7.49, 9.313], [7.53, 5.58, 8.031], [8.826, 3.444, 6.816], [0.48, 1.343, 7.855], [0.002, 1.269, 6.295], [3.533, 9.895, 5.445], [9.996, 8.7, 12.545], [3.462, 3.5, 6.408], [7.404, 2.807, 6.345], [4.726, 8.61, 7.409], [8.807, 0.345, 8.856], [3.287, 2.171, 5.501], [9.598, 6.461, 17.678], [3.953, 1.818, 8.556], [2.179, 5.563, 10.751], [2.821, 0.724, 6.048], [10.083, 3.482, 14.567], [9.991, 2.781, 5.888], [5.678, 1.103, 12.569], [9.069, 2.975, 8.358], [6.588, 8.604, 16.537], [6.768, 6.92, 7.609], [9.789, 1.638, 8.915], [0.836, 6.633, 6.868], [1.117, 4.079, 14.661], [7.237, 9.408, 7.363], [1.668, 9.78, 11.103], [10.177, 1.936, 10.416], [5.798, 9.446, 14.208], [3.229, 7.18, 5.795], [1.272, 0.677, 5.534], [7.997, 7.328, 11.642], [7.109, 3.145, 13.771], [6.072, 8.656, 9.595], [1.351, 5.014, 18.656], [9.487, 3.279, 17.66], [9.49, 1.517, 19.62], [10.56, 5.058, 23.244], [2.503, 5.064, 23.283], [8.071, 3.316, 21.475], [2.921, 1.553, 17.108], [1.355, -0.192, 22.864], [5.913, 5.464, 13.786], [10.598, 3.308, 21.287], [2.504, 8.557, 23.284], [9.411, 5.017, 19.706], [5.305, 5.07, 23.225], [10.562, 10.082, 19.094], [3.936, 8.563, 21.749], [10.829, 3.278, 19.144], [9.536, 7.006, 15.731], [3.387, 6.648, 17.678], [5.306, 1.569, 23.227], [9.452, 8.561, 19.665], [10.597, 6.81, 21.287], [5.346, 6.815, 21.267], [1.234, 8.522, 18.601], [7.003, 3.168, 18.474], [9.188, 5.066, 21.771], [5.792, 7.277, 15.901], [9.188, 1.566, 21.771], [1.356, 6.81, 22.866], [8.073, 6.818, 21.476], [6.596, -0.182, 22.859], [5.305, 8.567, 23.223], [10.241, 10.365, 15.256], [1.357, 3.309, 22.866], [2.817, -0.19, 21.466], [5.345, 3.313, 21.271], [3.826, -0.066, 17.616], [10.798, 8.491, 15.43], [4.109, 5.068, 19.709], [6.598, 3.317, 22.858], [4.013, 5.3, 15.554], [6.958, 0.484, 19.015], [7.745, 5.068, 23.288], [4.346, 1.65, 19.555], [2.82, 3.313, 21.469], [10.561, 8.566, 23.243], [10.832, 6.816, 19.173], [6.053, 8.427, 18.103], [2.507, 1.559, 23.283], [3.716, 3.487, 17.563], [6.598, 6.817, 22.856], [8.123, 8.233, 16.17], [8.121, 5.059, 16.022], [6.536, 0.754, 14.543], [8.174, 4.899, 18.09], [9.671, 0.138, 17.312], [3.937, 1.562, 21.752], [7.748, 1.569, 23.293], [8.07, -0.181, 21.477], [5.138, 3.45, 19.134], [7.745, 8.569, 23.289], [3.936, 5.065, 21.751], [5.172, -0.287, 19.058], [2.817, 6.813, 21.464], [9.188, 8.568, 21.77], [4.115, 8.58, 19.723], [1.471, 1.742, 18.561], [1.634, 0.505, 15.967], [5.344, -0.184, 21.27], [10.565, 1.56, 23.24], [10.596, -0.194, 21.284], [4.912, 6.864, 19.025], [8.166, 1.484, 17.937], [2.539, 8.718, 16.649], [4.179, 1.303, 15.227], [9.27, 0.345, 11.957], [6.524, 10.236, 16.393], [1.392, 9.192, 12.62], [1.216, 5.26, 15.816], [8.488, 0.35, 14.287], [1.726, 1.457, 10.929], [9.523, 4.087, 10.658], [2.088, 2.877, 15.121], [6.421, 5.621, 18.62], [2.685, 1.122, 14.232], [0.824, 0.355, 13.591], [8.354, 3.509, 15.134], [7.606, 2.12, 16.031], [1.842, 7.334, 12.713], [2.827, 5.115, 16.949], [3.133, 1.884, 12.591]]}, "run_times": ["melt and quench of 2 cells with the learned potential PET-MAD, 64 runs (162 atoms): 1,758 to 5,861 s each on 4 vCPUs (AMD EPYC, Intel Xeon).", "r²SCAN relaxation, 127 runs (162 atoms): 90 to 885 s each on 16 vCPUs (AMD EPYC, Intel Xeon).", "HSE06 single point, 4 runs (162 atoms): 445 to 780 s each on 16 vCPUs (AMD EPYC, Intel Xeon)."]}